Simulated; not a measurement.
{"material": "amorphous SiO₂/largely crystalline HfO₂ with an oxide layer of 50% Lu and 50% Yb", "family": "dipole layers between amorphous silica and largely crystalline hafnia", "design": {"dopant": "Lu", "codopant": "Yb", "share": 50}, "added_cations_1e14_per_cm2": {"Lu": 3.63, "Yb": 3.63}, "method": "Learned potentials made this structure. NEP89 quenched the two films, and PET-MAD relaxed them, and then, with every mass set to 25 u, melted the middle of the stack at 5000 K, held it at 3200 K for 4.5 ps, cooled it to 1400 K in 9 ps and then to 100 K, and relaxed it. r²SCAN in VASP at 420 eV (PAW, Γ point, dipole correction) then relaxed it for up to 12 steps, towards 0.12 eV/Å. Atoms tagged 0 stayed where the potentials put them, and those tagged 2 moved as one body. A threshold shift is the vacuum step of a blank, which is the same stack with a layer of HfO₂, less this stack's. The learned potential is poor for open 4f shells, so it melted Lu in place of Yb, and only the DFT relaxation tells the two apart. There Yb is trivalent, with its 4f electrons held in the core, so their levels are left out of the gap. Our DFT code has no PAW file of Eu, Gd or Yb with 4f in the core, so VASP calculated these cells. The undoped ones are our DFT code's.", "check_against_measurements": "This method missed its check: for six elements, differences between mean shifts were 0.32 V off, where 0.25 was allowed and predicting no change gives 0.44. That supports a large change's direction, and not its size. The other quantities are unchecked. No measured shift was compared for Lu. No measured shift was compared for Yb.", "limits": "There is no silicon channel, gate metal or fixed charge, and the layer was put at the interface by hand. The potentials have no explicit long-range electrostatics. PET-MAD's energies favour large dipoles more than r²SCAN's do, so it probably exaggerates differences between layers. The slab's free faces can set its gap. The melt's height is fixed by an assumed volume for each oxide, which the added thickness mostly repeats.", "note": "This is one small glass. Its step scatters from glass to glass by 0.6 to 1.2 V, depending on the layer, so only the mean of many is a prediction. A state's shares are of its weight inside VASP's PAW spheres, and another division would give other shares.", "zero_of_the_shifts": "The blank only adds HfO₂ to HfO₂, which should shift nothing, yet its vacuum step lies 0.26 ± 0.05 V from that of the stack with no layer, for an unknown cause. So the zero of these shifts is unsure by about that much, and those from the blank were mostly more negative than the measured ones.", "threshold_shift_of_all_cells_V": {"mean": -0.288, "standard_error": 0.083, "cells": 128, "mean_from_the_stack_with_no_layer": -0.023}, "r2SCAN": {"vacuum_step_hafnia_less_silica_eV": -1.286, "slab_gap_eV": 3.996, "highest_filled_state_shares": {"Si": 0.02, "O": 0.95, "Hf": 0.0, "Yb": 0.0, "Lu": 0.01}, "lowest_empty_state_shares": {"Si": 0.0, "O": 0.14, "Hf": 0.84, "Yb": 0.0, "Lu": 0.01}, "threshold_shift_V": 0.02, "largest_force_left_eV_per_angstrom": 1.615, "dopants": {"Lu": {"effective_coordination_number": 5.2, "oxygen_bond_angstrom": 2.197, "share_of_its_oxygens_on_Si": 0.28, "share_of_its_oxygens_on_Hf": 0.72}, "Yb": {"effective_coordination_number": 4.77, "oxygen_bond_angstrom": 2.177, "share_of_its_oxygens_on_Si": 0.47, "share_of_its_oxygens_on_Hf": 0.47}}, "Si_O_Si_bridges": 40, "oxygens_on_one_Si": 15, "O_O_bonds": 0}, "structure_from_the_learned_potentials": {"cell_angstrom": [10.5, 10.5, 29.0], "elements": "Si O Si O O O O O O Si O O Si O O O Si O O O Si O O O Si O O O O O Si O Si Si Si Si Si Si O O O O O Si Si O O O Si O O Si O Si Si O O Si O Si O O O O Si O O O O O Si O O O O Hf O O O O Hf O O Hf O Hf Hf O O O O O Hf O Hf O Hf O Hf Hf Hf O Hf O Hf O Hf O Hf O O Hf O O Hf O Hf O O O O O O Hf Hf Hf Hf O O O O Hf O O O O O O O O O Hf O O O O O O Yb O O Lu Yb O Yb O O O Lu Yb O O Lu Lu", "tags": "11010110011110111000000011111010111100011100100100101001100110111001000112222112122212121111211211121212221122211211221112111221122222221111221211111111111111111111", "positions_angstrom": [[9.245, 1.324, 16.416], [8.299, 1.653, 9.956], [9.562, 9.841, 6.462], [5.161, 4.16, 17.297], [8.583, 8.67, 5.854], [1.281, 9.855, 9.664], [1.473, 4.932, 11.544], [3.155, 3.699, 8.017], [9.185, 4.072, 5.757], [2.404, 6.146, 10.987], [3.602, 0.834, 9.526], [0.872, 10.18, 14.335], [7.996, 8.06, 9.581], [2.905, 9.26, 7.749], [2.94, 9.039, 13.167], [7.745, 2.878, 12.573], [2.662, 10.289, 8.98], [1.441, 1.63, 7.452], [7.373, 2.01, 5.936], [2.531, 6.176, 7.467], [7.741, 3.559, 6.388], [5.068, 5.57, 7.746], [2.299, 7.861, 5.526], [6.284, 1.317, 8.208], [1.341, 9.026, 13.306], [1.396, 2.933, 9.809], [9.6, 8.401, 9.686], [5.148, 3.106, 12.899], [3.598, 1.922, 14.773], [8.574, 0.166, 7.478], [6.791, 9.065, 12.022], [7.752, 3.458, 8.043], [4.17, 7.956, 12.92], [7.119, 2.4, 9.164], [3.672, 3.084, 13.638], [6.368, 3.543, 11.931], [7.122, 0.737, 6.951], [2.515, 6.272, 5.849], [0.587, 4.054, 7.472], [4.912, 7.297, 14.152], [2.616, 2.797, 12.394], [3.417, 5.59, 9.859], [2.121, 0.061, 5.548], [1.067, 1.28, 5.883], [7.701, 6.262, 11.829], [4.037, 5.784, 5.372], [10.129, 0.573, 5.549], [0.417, 9.168, 11.942], [3.575, 5.255, 8.301], [0.416, 9.106, 6.973], [9.081, 5.653, 12.337], [7.108, 8.424, 6.552], [0.031, 2.712, 12.1], [5.492, 5.781, 6.186], [1.964, 9.177, 6.423], [7.264, 9.205, 10.452], [5.181, 8.833, 12.002], [1.657, 3.068, 8.189], [7.347, 8.009, 8.112], [1.417, 3.283, 11.413], [7.747, 6.601, 10.232], [6.373, 9.893, 6.393], [3.326, 6.763, 12.145], [1.43, 7.288, 10.366], [0.528, 8.618, 10.395], [0.985, 2.749, 5.174], [1.237, 5.369, 5.301], [6.226, 3.138, 10.345], [6.233, 7.219, 5.92], [6.572, 4.59, 5.86], [0.334, 4.105, 5.871], [6.508, 5.166, 12.086], [9.279, 9.222, 18.246], [2.295, 8.226, 22.005], [0.532, 3.293, 23.82], [4.044, 7.113, 22.292], [5.79, 5.706, 21.806], [0.484, 6.965, 16.621], [0.734, 9.615, 19.791], [7.548, 0.486, 23.757], [5.86, 0.338, 19.602], [4.04, 3.297, 23.819], [0.539, 0.484, 23.763], [4.038, 1.862, 22.294], [3.464, 4.54, 14.398], [0.544, 7.11, 22.299], [9.182, 5.281, 19.749], [7.536, 3.296, 23.816], [5.602, 1.652, 17.933], [9.281, 1.448, 18.088], [4.017, 10.005, 16.272], [9.148, 6.683, 18.322], [9.287, 4.446, 23.393], [7.333, 4.402, 19.461], [3.93, 2.994, 18.381], [2.283, 0.449, 21.809], [9.23, 0.206, 19.705], [10.431, 4.912, 15.027], [10.254, 8.775, 15.669], [2.286, 4.445, 23.394], [0.491, 8.007, 18.52], [5.788, 2.977, 21.999], [9.186, 5.799, 16.365], [4.037, 5.737, 23.76], [0.534, 1.859, 22.291], [4.051, 8.545, 23.82], [7.562, 8.139, 18.466], [0.464, 6.794, 20.189], [5.789, 4.447, 23.388], [7.544, 8.546, 23.818], [5.795, 8.229, 21.997], [5.704, 5.704, 19.683], [0.521, 1.656, 20.047], [9.287, 5.706, 21.813], [2.314, 5.6, 19.685], [0.476, 4.31, 19.836], [9.297, 9.698, 23.389], [9.298, 8.227, 22.005], [3.994, 9.713, 19.344], [1.167, 9.422, 16.975], [7.471, 6.874, 20.179], [0.549, 8.542, 23.826], [4.059, 1.68, 20.119], [2.364, 0.299, 19.718], [0.533, 2.884, 18.332], [7.54, 1.862, 22.287], [5.797, 9.695, 23.389], [5.882, 6.936, 18.041], [9.418, 4.17, 17.795], [5.792, 0.453, 21.806], [7.535, 5.738, 23.766], [7.544, 7.112, 22.293], [4.041, 0.486, 23.762], [2.285, 2.974, 22.008], [9.293, 0.452, 21.802], [2.281, 5.701, 21.81], [2.335, 7.228, 18.525], [7.457, 9.523, 19.957], [4.074, 6.825, 20.236], [9.053, 10.38, 15.764], [0.538, 5.734, 23.77], [2.296, 9.695, 23.394], [7.53, 1.51, 20.138], [9.286, 2.98, 22.0], [3.531, 6.627, 16.303], [0.865, 7.693, 14.131], [7.816, 2.022, 16.009], [2.333, 1.534, 18.023], [5.879, 0.435, 16.184], [7.431, 7.668, 12.593], [7.385, 4.992, 15.922], [1.87, 6.012, 15.192], [7.2, 3.436, 17.502], [4.077, 4.374, 19.797], [8.779, 1.162, 11.816], [8.549, 7.67, 15.976], [6.278, 9.605, 17.728], [2.203, 4.124, 18.021], [4.078, 8.252, 17.621], [9.434, 4.018, 13.402], [0.222, 2.022, 16.211], [7.388, 10.36, 12.75], [5.159, 5.616, 15.484], [2.205, 0.621, 15.865]]}, "structure_after_r2SCAN": {"cell_angstrom": [10.5, 10.5, 29.0], "elements": "Si O Si O O O O O O Si O O Si O O O Si O O O Si O O O Si O O O O O Si O Si Si Si Si Si Si O O O O O Si Si O O O Si O O Si O Si Si O O Si O Si O O O O Si O O O O O Si O O O O Hf O O O O Hf O O Hf O Hf Hf O O O O O Hf O Hf O Hf O Hf Hf Hf O Hf O Hf O Hf O Hf O O Hf O O Hf O Hf O O O O O O Hf Hf Hf Hf O O O O Hf O O O O O O O O O Hf O O O O O O Yb O O Lu Yb O Yb O O O Lu Yb O O Lu Lu", "tags": "11010110011110111000000011111010111100011100100100101001100110111001000112222112122212121111211211121212221122211211221112111221122222221111221211111111111111111111", "positions_angstrom": [[8.479, 1.716, 15.765], [8.255, 1.722, 10.003], [9.562, 9.841, 6.462], [4.685, 4.922, 17.287], [8.583, 8.67, 5.854], [1.252, 10.05, 9.506], [1.239, 5.119, 11.341], [3.155, 3.699, 8.017], [9.185, 4.072, 5.757], [2.25, 6.29, 10.847], [3.639, 0.938, 9.434], [0.486, 10.583, 13.737], [8.044, 8.089, 9.529], [2.905, 9.26, 7.749], [2.666, 9.387, 12.662], [7.58, 2.946, 12.478], [2.676, 10.416, 8.877], [1.441, 1.63, 7.452], [7.373, 2.01, 5.936], [2.531, 6.176, 7.467], [7.741, 3.559, 6.388], [5.068, 5.57, 7.746], [2.299, 7.861, 5.526], [6.284, 1.317, 8.208], [1.089, 9.343, 12.878], [1.345, 2.974, 9.782], [9.603, 8.463, 9.328], [4.98, 3.245, 12.85], [3.312, 2.338, 14.704], [8.574, 0.166, 7.478], [6.565, 9.133, 11.834], [7.752, 3.458, 8.043], [3.871, 8.272, 12.621], [7.079, 2.415, 9.16], [3.497, 3.482, 13.529], [6.21, 3.602, 11.836], [7.122, 0.737, 6.951], [2.515, 6.272, 5.849], [0.587, 4.054, 7.472], [4.524, 7.849, 13.967], [2.437, 3.106, 12.35], [3.348, 5.65, 9.843], [2.121, 0.061, 5.548], [1.067, 1.28, 5.883], [7.506, 6.309, 11.771], [4.037, 5.784, 5.372], [10.129, 0.573, 5.549], [0.08, 9.343, 11.586], [3.575, 5.255, 8.301], [0.416, 9.106, 6.973], [8.731, 5.686, 12.572], [7.108, 8.424, 6.552], [-0.119, 2.842, 11.996], [5.492, 5.781, 6.186], [1.964, 9.177, 6.423], [7.331, 9.252, 10.395], [4.963, 8.943, 11.644], [1.657, 3.068, 8.189], [7.347, 8.009, 8.112], [1.23, 3.459, 11.321], [7.909, 6.634, 10.206], [6.373, 9.893, 6.393], [3.086, 6.962, 12.044], [1.385, 7.477, 10.166], [0.454, 8.78, 10.096], [0.985, 2.749, 5.174], [1.237, 5.369, 5.301], [6.074, 3.114, 10.273], [6.233, 7.219, 5.92], [6.572, 4.59, 5.86], [0.334, 4.105, 5.871], [6.278, 5.23, 11.823], [8.376, 9.839, 17.636], [1.453, 8.901, 21.339], [-0.31, 3.968, 23.154], [3.202, 7.787, 21.626], [4.947, 6.381, 21.14], [-0.208, 7.547, 16.162], [-0.175, 10.308, 19.194], [6.706, 1.161, 23.091], [4.99, 0.944, 18.976], [3.198, 3.972, 23.152], [-0.304, 1.158, 23.097], [3.196, 2.536, 21.627], [3.254, 4.919, 14.275], [-0.298, 7.784, 21.632], [8.438, 5.952, 19.125], [6.694, 3.97, 23.15], [4.67, 2.258, 17.36], [8.79, 1.945, 17.4], [3.143, 10.397, 15.787], [8.244, 7.296, 17.623], [8.444, 5.12, 22.727], [6.625, 5.03, 19.054], [3.11, 3.622, 17.864], [1.44, 1.124, 21.142], [8.4, 0.837, 19.07], [10.02, 5.232, 14.999], [9.712, 9.189, 14.96], [1.444, 5.119, 22.727], [-0.375, 8.688, 17.912], [4.946, 3.652, 21.332], [8.488, 6.309, 15.761], [3.194, 6.411, 23.093], [-0.308, 2.534, 21.625], [3.208, 9.219, 23.154], [6.705, 8.782, 18.009], [-0.45, 7.454, 19.543], [4.947, 5.121, 22.721], [6.701, 9.22, 23.152], [4.952, 8.904, 21.33], [4.902, 6.178, 18.994], [-0.271, 2.364, 19.459], [8.445, 6.38, 21.146], [1.518, 6.281, 19.047], [-0.21, 5.002, 19.214], [8.455, 10.372, 22.723], [8.455, 8.902, 21.339], [3.148, 10.39, 18.85], [0.335, 10.074, 16.426], [6.629, 7.507, 19.568], [-0.294, 9.217, 23.159], [3.163, 2.356, 19.496], [1.485, 0.939, 19.095], [-0.224, 3.566, 17.759], [6.697, 2.536, 21.621], [4.955, 10.369, 22.722], [5.204, 7.524, 17.384], [8.616, 4.682, 17.376], [4.949, 1.127, 21.14], [6.693, 6.413, 23.099], [6.702, 7.787, 21.626], [3.198, 1.161, 23.096], [1.443, 3.648, 21.342], [8.45, 1.127, 21.136], [1.438, 6.376, 21.144], [1.491, 8.032, 18.073], [6.642, 10.205, 19.442], [3.36, 7.474, 19.498], [8.554, 10.826, 14.989], [-0.304, 6.409, 23.104], [1.453, 10.37, 22.728], [6.722, 2.212, 19.315], [8.444, 3.654, 21.334], [2.901, 7.138, 16.074], [0.634, 8.066, 13.785], [6.92, 2.239, 15.677], [1.482, 2.172, 17.396], [4.946, 1.04, 15.604], [7.074, 7.713, 12.417], [6.753, 5.383, 15.567], [1.318, 6.379, 15.037], [6.55, 3.798, 17.222], [3.14, 4.995, 19.301], [8.614, 1.103, 11.856], [8.087, 8.066, 14.97], [5.365, 10.198, 17.276], [1.454, 4.802, 17.309], [3.327, 8.829, 17.255], [9.301, 3.947, 13.484], [-0.724, 2.594, 15.249], [7.04, 10.438, 12.619], [4.704, 6.28, 15.399], [1.512, 1.112, 15.404]]}, "run_times": ["melt and quench of 2 cells with the learned potential PET-MAD, 64 runs (164 atoms): 2,031 to 5,452 s each on 4 vCPUs (AMD EPYC, Intel Xeon).", "r²SCAN relaxation in VASP, 128 runs (164 atoms): 2,058 to 8,592 s each on 16 vCPUs (AMD EPYC, Intel Xeon).", "HSE06 single point in VASP, 4 runs (164 atoms): 1,301 to 2,022 s each on 16 vCPUs (AMD EPYC, Intel Xeon)."]}